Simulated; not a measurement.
{"material": "amorphous Zr₅₂La₄₈ oxide", "family": "amorphous high-κ oxides", "design": {"base": "La", "second": "Zr", "second_percent": 52, "third": null, "third_percent": 0, "fourth": null, "fourth_percent": 0, "nitrogen": 0}, "nominal_atomic_percent": {"La": 17.39, "O": 63.77, "Zr": 18.84}, "method": "One cell of this glass, which learned potentials quenched from the melt and DFT then relaxed. One cell's values scatter about the glass's. Springs kept the hot anions from pairing. So fast a quench leaves more disorder than a real glass has, and the composition may really crystallise or unmix. VASP then calculated the cells in r²SCAN+rVV10 at one k-point, without spin. A cell counts as relaxed if no force is over 0.15 eV/Å. A learned potential proposes how the ions follow a strain or a field, and directions in which it slides are pinned. That can leave one cell's modulus a fifth too high. The moduli are Voigt's averages, an upper bound. Neighbours are counted within 1.32 times the cation's usual distance to its three nearest anions, and their means are over the cations. The mean bond length averages each kind of bond's median. The formation energy is from the elements' crystals and molecules, whose runs had their own cutoff and k-meshes, with no correction. The electrons' responses are plain r²SCAN's. The spectrum is of independent electrons on a finer mesh, with the empty bands raised by HSE06's shift. Tauc's line is fitted where α is 30,000 to 200,000 per cm, and no gap is given where it ends well below the cells' lowest transitions. The index is at 633 nm, from ε∞ in a finite field, with that spectrum's dispersion.", "check_against_measurements": {"summary": "Against measurements on dense films and bulk glasses of oxides and oxynitrides, this method's mean error, and its root-mean-square error in a change, were: density 1% low and 5% (45 cases); Young's modulus 18% low and 21% (29 cases); index 1% high and 3% (34 cases); dielectric constant κ 3% low and 37% (76 cases); Tauc gap 13% low and 23% (31 cases, and 1 with no value). Over amorphous materials of all sorts, they were 1% high and 2% for 50 bond lengths, and 1% high and 13% for 53 coordination numbers. No formation energy or thermal conductivity was compared.", "properties": {"density": {"bar": "met", "least_change_taken_as_resolved": "12%"}, "Young's modulus": {"bar": "missed, with an error in a change of 21% (23% among films), against a bar of 11% and 64% for predicting no change", "least_change_taken_as_resolved": "26%"}, "refractive index": {"bar": "missed, with an error in a change of 4.1% among films, against a bar of 3.5% and 19% for predicting no change", "least_change_taken_as_resolved": "7%"}, "dielectric constant κ": {"bar": "missed, with an error in a change of 37% (45% among films), against a bar of 15% and 90% for predicting no change", "least_change_taken_as_resolved": "57%"}, "Tauc gap": {"bar": "missed, with an error in a change of 23%, against a bar of 9% and 39% for predicting no change", "least_change_taken_as_resolved": "26%"}, "mean bond length": {"bar": "missed, with an error in a change of 2.7% among films, against a bar of 2% and 22% for predicting no change", "least_change_taken_as_resolved": "4%"}, "mean coordination number": {"bar": "missed, with an error in a change of 13% (15% among films), against a bar of 10% and 69% for predicting no change", "least_change_taken_as_resolved": "17%"}}}, "known_limit": "In the comparison with measurements, five of nine films with much La or Zr had a calculated κ of 1.6 to 1.8 times the measured one, though two of LaLuO₃ had a third too little. So a rise in κ that comes from adding either may not be real.", "atoms_in_the_cell": {"La": 18, "O": 65, "Zr": 19}, "density_g_per_cm3": 5.938, "youngs_modulus_gpa": 115.602, "mean_coordination": 6.676, "mean_bond_length_angstrom": 2.305, "formation_energy_ev_per_atom": -3.733, "static_dielectric_constant": 24.743, "refractive_index": 2.124, "tauc_gap_ev": 5.194, "bulk_modulus_gpa": 109.715, "shear_modulus_gpa": 43.644, "electronic_dielectric_constant": 4.367, "hse06_gap_between_levels_at_gamma_ev": 5.091, "failures": [], "structure_from_the_learned_potential": {"cubic_cell_side_angstrom": 11.395, "positions_angstrom": {"La": [[7.46, 7.425, 5.611], [4.479, 8.975, 7.762], [7.904, 1.269, 3.379], [3.371, 4.825, 0.227], [0.34, 3.68, 8.93], [2.312, 1.112, 6.483], [2.605, 9.657, 1.564], [1.222, 7.372, 9.934], [1.69, 1.19, 11.046], [9.135, 6.459, 10.86], [8.345, 9.625, 9.026], [4.356, 1.621, 2.399], [5.836, 3.728, 5.386], [0.266, 0.926, 3.481], [4.14, 6.933, 3.632], [5.953, 8.208, 0.108], [2.409, 5.457, 6.599], [0.262, 7.06, 2.816]], "O": [[3.368, 2.505, 10.262], [6.622, 10.13, 7.477], [4.505, 2.203, 6.761], [5.973, 7.27, 7.277], [7.66, 4.771, 9.779], [9.617, 0.267, 4.724], [0.934, 5.326, 4.513], [5.844, 5.18, 1.225], [3.756, 0.178, 0.485], [4.623, 7.304, 9.747], [5.789, 2.025, 0.548], [11.205, 8.018, 5.293], [6.698, 3.33, 3.133], [5.947, 2.004, 8.982], [2.702, 2.997, 1.61], [0.941, 1.097, 8.714], [6.941, 4.41, 7.35], [9.075, 11.098, 1.378], [3.772, 10.916, 3.191], [6.368, 5.776, 4.302], [10.262, 11.279, 10.305], [3.693, 4.622, 4.632], [9.355, 5.837, 5.822], [8.869, 8.797, 0.192], [4.416, 5.026, 7.674], [1.473, 10.218, 10.423], [8.525, 9.165, 4.394], [9.52, 5.112, 3.224], [0.578, 11.268, 1.394], [2.094, 8.378, 3.632], [10.37, 9.03, 2.422], [4.287, 10.758, 6.089], [10.129, 10.931, 7.305], [6.095, 0.886, 4.916], [10.736, 8.835, 9.625], [0.144, 3.339, 3.153], [8.433, 4.531, 0.904], [2.462, 5.652, 2.26], [1.123, 7.401, 7.45], [1.957, 5.22, 9.868], [0.65, 10.554, 5.043], [9.727, 2.754, 8.126], [4.36, 11.391, 8.697], [0.059, 2.25, 5.794], [1.818, 10.026, 7.385], [11.039, 2.712, 11.316], [7.361, 7.454, 9.655], [5.613, 8.52, 4.548], [9.253, 8.406, 7.056], [2.448, 1.983, 4.14], [2.3, 3.254, 7.664], [4.2, 8.04, 1.499], [0.805, 8.249, 0.72], [11.049, 5.678, 0.765], [6.358, 10.375, 10.537], [7.559, 7.344, 2.063], [10.602, 6.078, 9.103], [9.479, 2.173, 1.983], [5.189, 4.428, 10.094], [0.049, 4.848, 6.882], [6.736, 10.567, 2.723], [8.957, 2.905, 5.129], [8.086, 2.246, 10.537], [3.323, 7.656, 5.944], [7.68, 1.456, 7.12]], "Zr": [[10.071, 9.765, 5.525], [9.716, 1.489, 6.467], [4.16, 3.227, 8.569], [8.369, 9.277, 2.306], [10.579, 6.763, 7.171], [7.789, 3.027, 8.516], [10.775, 9.733, 0.383], [7.416, 5.28, 2.658], [0.391, 10.564, 8.747], [6.695, 3.752, 11.38], [6.029, 5.971, 8.775], [5.778, 0.566, 7.134], [5.179, 0.576, 10.464], [10.493, 4.285, 5.06], [9.498, 1.297, 0.128], [5.318, 10.421, 4.29], [10.373, 4.003, 1.599], [2.133, 3.981, 3.435], [1.67, 8.779, 5.671]]}}, "structure_relaxed_by_dft": {"cubic_cell_side_angstrom": 11.383, "positions_angstrom": {"La": [[7.439, 7.439, 5.686], [4.491, 8.901, 7.672], [7.868, 1.27, 3.135], [3.52, 5.315, 0.276], [0.303, 3.649, 8.85], [2.309, 1.144, 6.412], [2.611, 9.63, 1.596], [1.127, 7.236, 9.944], [1.748, 1.278, 11.016], [9.092, 6.445, 10.814], [8.323, 9.608, 9.062], [4.347, 1.597, 2.413], [6.055, 3.511, 5.321], [0.154, 0.947, 3.435], [4.149, 6.915, 3.72], [6.016, 8.224, 0.271], [2.418, 5.418, 6.576], [0.277, 7.056, 2.813]], "O": [[3.567, 2.005, 9.955], [6.712, 10.07, 7.275], [4.529, 2.151, 6.739], [5.97, 7.142, 7.389], [7.592, 4.763, 9.809], [9.479, 0.278, 4.666], [0.95, 5.299, 4.498], [5.993, 5.477, 1.135], [3.721, 0.112, 0.542], [4.57, 7.123, 10.062], [5.861, 1.841, 0.595], [11.182, 8.015, 5.322], [6.721, 3.4, 2.638], [6.008, 1.767, 8.989], [2.938, 3.195, 1.551], [0.878, 1.145, 8.692], [6.36, 4.153, 7.599], [9.085, 11.146, 1.375], [3.814, 10.817, 3.224], [6.487, 5.669, 4.335], [10.168, 11.251, 10.231], [3.761, 4.542, 4.621], [9.294, 5.805, 5.852], [8.948, 8.789, 0.242], [4.098, 5.229, 8.108], [1.396, 10.308, 10.412], [8.548, 9.092, 4.408], [9.641, 5.202, 3.184], [0.569, 11.361, 1.337], [2.088, 8.384, 3.666], [10.489, 9.152, 2.459], [4.317, 10.792, 6.066], [10.041, 11.008, 7.276], [5.932, 1.098, 4.527], [10.72, 8.824, 9.601], [0.224, 3.364, 3.043], [8.529, 4.563, 0.893], [2.432, 5.751, 2.319], [1.145, 7.389, 7.48], [1.85, 5.074, 10.04], [0.596, 10.576, 5.027], [9.584, 2.768, 8.079], [4.491, 11.069, 8.686], [11.277, 2.334, 5.71], [1.802, 10.074, 7.345], [11.053, 2.762, 11.217], [7.282, 7.492, 9.736], [5.592, 8.504, 4.647], [9.25, 8.402, 7.073], [2.382, 1.947, 4.069], [2.349, 3.232, 7.624], [4.152, 7.929, 1.535], [0.854, 8.275, 0.694], [11.055, 5.779, 0.706], [6.405, 10.306, 10.55], [7.663, 7.396, 2.126], [10.551, 6.041, 9.059], [9.589, 2.195, 1.951], [5.169, 4.181, 10.296], [0.057, 4.864, 6.837], [6.781, 10.476, 2.715], [8.785, 2.991, 4.994], [8.07, 2.282, 10.606], [3.3, 7.642, 5.951], [7.504, 1.616, 6.942]], "Zr": [[10.033, 9.796, 5.537], [9.521, 1.545, 6.379], [4.253, 3.24, 8.519], [8.485, 9.308, 2.324], [10.572, 6.77, 7.142], [7.676, 2.991, 8.647], [10.827, 9.757, 0.343], [7.539, 5.402, 2.647], [0.367, 10.604, 8.716], [6.678, 3.685, 0.258], [5.92, 5.932, 8.97], [5.742, 0.488, 7.236], [5.137, 0.513, 10.489], [10.484, 4.3, 5.014], [9.553, 1.318, 0.09], [5.375, 10.429, 4.289], [10.455, 4.05, 1.505], [2.194, 3.987, 3.374], [1.641, 8.793, 5.668]]}}, "run_times": ["melt and quench on the learned potential PET-MAD-S 1.6 (with VASP's single points, to correct its pressure), 6 runs (97 to 102 atoms): 7,126 to 13,156 s each on 4 vCPUs (AMD EPYC).", "r²SCAN+rVV10 relaxation in VASP, 6 runs (97 to 102 atoms): 467 to 2,736 s each on 16 vCPUs (AMD EPYC, Intel Xeon).", "r²SCAN response to a field in VASP, 4 runs (97 to 102 atoms): 2,170 to 4,504 s each on 16 vCPUs (AMD EPYC, Intel Xeon).", "r²SCAN+rVV10 force constants in VASP, 4 runs (97 to 102 atoms): 768 to 1,934 s each on 16 vCPUs (AMD EPYC, Intel Xeon).", "r²SCAN+rVV10 elastic constants in VASP, 6 runs (97 to 102 atoms): 959 to 1,894 s each on 16 vCPUs (AMD EPYC, Intel Xeon).", "HSE06 levels in VASP, 4 runs (97 to 102 atoms): 360 to 800 s each on 16 vCPUs (AMD EPYC, Intel Xeon).", "r²SCAN optical spectrum in VASP, 4 runs (97 to 102 atoms): 772 to 1,690 s each on 16 vCPUs (AMD EPYC, Intel Xeon)."]}